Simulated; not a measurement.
{"fragment": "cyclo[CCCCHCH]", "formula": "C5H2", "face": "Ru(10-15)", "about": "Part of a network of reactions for the thermal atomic layer deposition of Ru on itself. The slab was cut from the crystal at rev-vdW-DF2's lattice (a = 2.711, c = 4.276 Å), and is 7.2 Å thick, with its lowest 50% of atoms held. It has narrow (0001) terraces, between steps of both close-packed sorts. In rev-vdW-DF2's tests of this slab with Cl, CO and an adatom, a finer k-mesh than the energies' moved an energy of adsorption by up to 0.01 eV (0.6%), a wider cell (where the site was the same) by 0.01 eV (0.6%), and more held layers by 0.13 eV (7.0%), where the percentages are of those energies' mean size.", "method": "Plane-wave PAW DFT. rev-vdW-DF2 made the structures and vibrations, from starts that learned potentials proposed, and r²SCAN+rVV10, optB88-vdW and RPBE are single points on those structures. optB88-vdW is close kin to rev-vdW-DF2, so their agreement shows little, and RPBE has no dispersion, so it binds large fragments too weakly. A star marks what is adsorbed. Each fragment is alone in its cell on a clean face, where a film that grows is crowded and rough. Energies are electronic, with no zero-point energy unless they say so. The slab is Ru80, with its lowest 40 atoms held, in a cell of 1.35 nm² by 22.5 Å, with a dipole correction. Its k-mesh is 2×2 shifted for structures and 3×3 for energies, which are extrapolated from a Gaussian smearing of 0.2 eV. Each energy had a search for lower electronic states. rev-vdW-DF2's also tested for a magnet, and the other methods have spin only where it found one. Free molecules and solids were relaxed in rev-vdW-DF2 too, in cells and meshes of their own, and each method has one cutoff for them and the slab. Atoms count as bonded within 1.22 times the sum of their covalent radii plus 0.1 Å, and hollows of different stacking aren't told apart. Wavenumbers are with the slab held still, so by the reduced mass the stretch of a bond to one of its atoms is too low, by up to about half where that atom is much the lighter.", "search": "The learned potential PET-MAD relaxed 112 starts, which were made by docking it at random sites. It then tried 96 changes to the lowest. Another learned potential relaxed 144 more starts. DFT relaxed 5 of the proposed structures.", "known_errors": ["Against 9 binding energies of H, O and small molecules on Ru, Rh and Ir, derived from measurements, the mean absolute error was 0.33 eV (29% of the mean size) in rev-vdW-DF2, 0.49 (43%) in r²SCAN+rVV10, 0.33 (29%) in optB88-vdW and 0.29 (25%) in RPBE. In rev-vdW-DF2, all of them were too strong. RPBE's error is mostly that of NH₃ and two alkanes, which it binds too weakly or not at all. In rev-vdW-DF2, 7 differences between them of over 0.2 eV (0.61 on average) were 25% off, and 100% had the right sign. So rev-vdW-DF2 missed our pass mark (0.2 eV and 25%, with differences under 50% off and 85% right in sign). Trends between faces are barely tested. No measured case had a halogen, a precursor or a large ligand, or was on Mo or a compound.", "A random 75 early fragments were searched again, about three times as hard and from another seed. In rev-vdW-DF2 that found a state over 0.1 eV lower (3% of a mean formation energy) in 6 of them, by at most 0.8 eV. The larger ones among them had had about 50 to 65 starts on PET-MAD, where later ones have 112."], "first_starts_that_became_something_else_on_PET-MAD": {"CHCHCCC*": 2, "CCHCHCC*": 2, "cyclo[CCCCCH]* + H*": 1}, "formation_energy_eV": {"reaction": "5 CH4(g) → cyclo[CCCCHCH]* + 9 H2(g)", "rev-vdW-DF2": 5.37, "r²SCAN+rVV10": 6.03, "optB88-vdW": 5.58, "RPBE": 7.17, "range": "1.80 eV, 30% of their mean size (0.66 eV without RPBE)", "signs": "agree"}, "in_rev-vdW-DF2": {"bonded": "C to 3 Ru (×2); C to 2 Ru; C to 1 Ru", "bonds_to_the_slab_Å": {"C1–Ru(s)": [2.12, 2.13, 2.2], "C2–Ru(s)": [2.02, 2.3], "C3–Ru(s)": [2.21], "C7–Ru(s)": [2.13, 2.14, 2.49]}, "own_bonds_Å": {"C1–C2": 1.48, "C2–C3": 1.45, "C3–H4": 1.09, "C3–C5": 1.43, "C5–H6": 1.09, "C1–C7": 1.52, "C5–C7": 1.46}, "bader_charge_e": -1.1, "bader_charges_e": {"C1": -0.44, "C2": -0.28, "C3": -0.12, "H4": 0.07, "C5": -0.07, "H6": 0.06, "C7": -0.32}, "work_function_eV": {"clean": 4.87, "with_it": 4.67}, "d_band_centre_of_the_bonded_atoms_when_clean_eV": -1.46, "largest_move_of_a_slab_atom_Å": 0.15, "wavenumbers_cm-1": "133 203 254 279 377 387 532 567 745 767 784 794 827 955 1024 1053 1092 1269 1281 3092 3106", "poses_and_their_eV_above_it_on_the_structures_mesh": [["C to 3 Ru (×2); C to 2 Ru; C to 1 Ru", 0.0], ["C to 3 Ru (×2); C to 1 Ru; C to 2 Ru", 0.0], ["C to 3 Ru (×2); C to 2 Ru", 0.21], ["C to 2 Ru (×2); C to 1 Ru; C to 3 Ru", 0.23], ["C to 2 Ru (×2); C to 1 Ru", 0.36]], "structure_Å": "C1 0.00 0.00 0.09; C2 1.17 0.49 0.85; C3 1.53 -0.56 1.79; H4 2.20 -0.46 2.65; C5 0.78 -1.74 1.48; H6 0.82 -2.67 2.03; C7 -0.23 -1.46 0.46; Ru(s) 0.50 -1.27 -1.55; Ru(s) 0.17 1.52 -1.49; Ru(s) -1.98 -0.06 -0.65; Ru(s) 2.69 -0.99 -0.05; Ru(s) 2.44 1.74 -0.10; Ru(s) -1.55 -2.72 -0.64"}, "run_times": ["a search for a fragment's poses with the learned potential PET-MAD (87 atoms): 481 s on 16 vCPUs (Intel Xeon).", "relaxations with a learned potential, and not DFT (87 atoms): 29 s on one shared H100.", "rev-vdW-DF2 relaxation of a slab, 6 runs (80 to 87 atoms): 45 to 390 s each on 16 vCPUs (AMD EPYC, Intel Xeon).", "rev-vdW-DF2 single point on a slab, with a search for lower electronic states, 3 runs (80 to 87 atoms): 29 to 1,281 s each on 16 vCPUs (AMD EPYC, Intel Xeon).", "r²SCAN+rVV10 single point on a slab, with a search for lower electronic states, 2 runs (80 to 87 atoms): 156 to 176 s each on 16 vCPUs (AMD EPYC).", "optB88-vdW single point on a slab, with a search for lower electronic states, 2 runs (80 to 87 atoms): 54 to 171 s each on 16 vCPUs (AMD EPYC, Intel Xeon).", "RPBE single point on a slab, with a search for lower electronic states, 2 runs (80 to 87 atoms): 37 to 78 s each on 16 vCPUs (AMD EPYC).", "rev-vdW-DF2 force constants of an adsorbate by finite differences in the DFT code, 2 runs (87 atoms): 581 to 1,509 s each on 16 vCPUs (Intel Xeon)."]}